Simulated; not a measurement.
{"material": "amorphous Ge₂₄S₅₀Te₂₆", "nominal_atomic_percent": {"Ge": 24.0, "S": 50.0, "Te": 26.0}, "how_its_cells_were_made": "A learned potential (a NEP) cooled 6 melts of about 100 atoms (starting temperature 1200 K) at 0.7 K/ps, under 0.3 GPa, and another, PET-MAD, annealed them. VASP, in r²SCAN+rVV10 without spin, then relaxed each glass's atoms and volume at 0 K. The melts were cooled under a load, which was chosen to bring six trial glasses near their measured densities. So fast a quench leaves more disorder than a real glass has, and the composition may really crystallise or unmix.", "cell": "Number 2 of 6. One cell's values scatter about the glass's.", "atoms_in_the_cell": {"Ge": 24, "S": 50, "Te": 26}, "structure": {"method": "A learned potential's quench, last relaxed in r²SCAN+rVV10 by our DFT code.", "cubic_cell_side_angstrom": 14.619, "positions_angstrom": {"Ge": [[8.59, 12.05, 4.94], [8.07, 6.8, 12.89], [8.75, 2.14, 2.65], [2.44, 6.9, 0.24], [2.68, 13.66, 4.18], [12.44, 7.76, 9.14], [7.11, 14.32, 2.74], [2.74, 6.88, 6.88], [8.29, 13.11, 9.49], [2.92, 1.47, 6.63], [5.28, 6.99, 13.95], [11.84, 2.81, 4.07], [10.97, 12.03, 7.34], [11.03, 3.95, 0.93], [6.42, 10.85, 7.39], [3.06, 4.03, 8.97], [14.6, 1.0, 4.96], [3.91, 9.89, 8.52], [8.8, 5.43, 7.09], [13.41, 10.41, 7.24], [2.78, 2.44, 3.34], [10.46, 6.9, 11.2], [5.92, 5.64, 7.64], [11.67, 5.55, 6.37]], "S": [[6.6, 12.98, 8.03], [9.67, 3.12, 4.42], [6.03, 9.51, 9.14], [6.64, 13.06, 4.51], [1.75, 4.97, 7.41], [9.95, 7.99, 13.09], [7.12, 4.04, 6.61], [11.34, 9.97, 6.49], [4.78, 6.69, 6.05], [3.44, 0.44, 2.62], [2.95, 11.41, 9.88], [12.64, 6.44, 10.95], [12.27, 2.36, 1.92], [13.22, 6.94, 7.22], [10.01, 11.68, 9.34], [11.86, 4.66, 13.67], [3.58, 14.01, 6.21], [1.76, 4.03, 10.76], [4.85, 5.24, 9.53], [2.56, 8.13, 8.72], [6.6, 1.86, 3.07], [0.47, 13.54, 4.32], [12.39, 0.91, 5.1], [13.05, 4.46, 5.0], [8.03, 10.14, 6.02], [7.07, 5.85, 0.04], [3.76, 2.98, 5.24], [0.55, 2.45, 3.36], [6.33, 8.09, 12.31], [0.71, 1.57, 6.98], [8.86, 5.35, 11.38], [3.88, 1.98, 8.55], [7.65, 6.9, 8.26], [9.73, 13.5, 6.26], [14.51, 14.2, 0.65], [3.53, 5.81, 13.24], [10.27, 8.14, 9.34], [3.38, 3.94, 1.85], [3.42, 11.71, 3.38], [4.22, 8.15, 0.91], [8.96, 3.18, 0.7], [5.98, 13.73, 0.93], [13.11, 12.63, 7.47], [9.9, 6.56, 5.5], [4.37, 10.69, 6.5], [9.32, 14.61, 2.39], [0.8, 8.34, 14.21], [11.02, 5.74, 2.23], [10.59, 4.36, 7.93], [13.64, 9.61, 9.35]], "Te": [[11.93, 0.06, 10.23], [4.74, 14.22, 12.41], [6.22, 1.95, 12.64], [0.92, 10.33, 5.78], [2.87, 1.36, 13.51], [12.66, 2.71, 10.37], [1.07, 8.46, 11.84], [12.92, 6.91, 1.2], [12.19, 13.5, 0.04], [8.81, 1.04, 9.46], [8.8, 11.78, 13.78], [1.38, 7.82, 4.86], [6.53, 11.42, 0.61], [1.55, 10.86, 2.08], [10.01, 9.02, 2.62], [3.27, 10.21, 11.92], [12.63, 8.55, 3.42], [1.45, 12.55, 14.56], [1.2, 5.27, 1.82], [7.1, 12.16, 11.6], [14.24, 13.28, 11.04], [8.8, 1.25, 12.2], [1.29, 1.67, 11.32], [12.77, 11.69, 12.76], [13.64, 3.0, 12.9], [10.17, 11.7, 2.89]]}}, "density": {"method": "The volume that VASP's r²SCAN+rVV10 gave after the learned potential's quench.", "known_error": "It was about 4% under the measured density in 32 chalcogenide glasses and films.", "g_per_cm3": 3.54}, "thermal_conductivity": {"method": "Calculated by the harmonic theory of Allen and Feldman, in r²SCAN+rVV10 without spin, by our plane-wave PAW DFT code. That relaxed the cell's atoms again at its volume, to 0.003 eV/Å, and found its force constants by perturbation theory, at 300 eV and Γ. They were interpolated to 4×4×4 wavevectors, with the long-ranged forces of the Born charges. A mode's diffusivity sums its couplings to the others by the heat flux, and we gave that sum's delta function a Gaussian's standard deviation of 0.5 meV, which is four spacings of the lower half of the modes. The modes have Bose–Einstein statistics, and the structure is frozen at every temperature. Anharmonicity, the long free paths of sound waves, any electrons' heat and a film's interfaces are left out.", "known_error": "It usually reads low, and it failed its check on changes. For about 35 chalcogenide glasses and films at room temperature, it gave a median of about 0.75 of the measured value, and 0.6 to 1.15 for eight in ten. Most bulk selenides read about 0.7, as did Ge₂Sb₂Te₅, the best-measured film, while one laboratory's films and two Te-rich glasses mostly read high. It followed the changes among bulk Ge–Ga–Se glasses, but among like tellurides it did worse than assuming none. Other temperatures are unchecked, and many such glasses soften or crystallise below 600 K.", "at_300_k_w_per_m_k": 0.138, "along_x_y_and_z_at_300_k_w_per_m_k": [0.166, 0.119, 0.128], "by_temperature_w_per_m_k": {"100 K": 0.117, "150 K": 0.127, "200 K": 0.132, "250 K": 0.136, "300 K": 0.138, "400 K": 0.14, "500 K": 0.141, "600 K": 0.142}}, "dielectric_response": {"method": "Perturbation theory in r²SCAN+rVV10 by our DFT code, on one shifted k-point, with the ions' part from the harmonic modes at Γ. One soft mode can dominate that part in a cell.", "known_error": "These weren't checked against measurements, and defect levels in a quenched cell's gap can inflate them. In 99 chalcogenide cells the electronic constant was a median 6% above that of a method in VASP, and the static one 9%.", "electronic_dielectric_constant": 5.93, "static_dielectric_constant": 8.22, "mean_born_charges_e": {"Ge": 2.62, "S": -1.39, "Te": 0.25}}, "run_times": ["r²SCAN+rVV10 relaxation, perturbation theory with a field and Allen–Feldman sums in our DFT code (100 atoms): 629 s on 16 vCPUs (AMD EPYC)."]}